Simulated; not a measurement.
{"formula": "Cr2SeS3", "space_group": "P3m1", "property": "band gap", "method": {"name": "HSE06, without phonons or spin–orbit coupling", "program": "dft", "known_error": "In our tests on 44 magnetic insulators of 3d metals, HSE06 missed the measured gap, mostly an edge of absorption, by 0.7 eV on average, and was usually too wide."}, "notes": ["Whether the gap is direct is judged in the zone of the magnetic cell, which is 4 times as large as the crystal's primitive cell and folds its bands.", "HSE06 can open a false gap in a magnetic chalcogenide, pnictide or intermetallic compound of V, Cr, Fe, Co or Ni that is really a metal, or make a real gap far too wide: in one of our tests three times the measured one.", "The remaining notes are on the crystal's structure and ground state.", "r²SCAN+rVV10 can choose the wrong magnetic order, or give one to a crystal that really has none."], "caution": "The crystal's structure or ground state is in some doubt; see the notes after the results.", "values": {"band_gap_eV": 0.63, "gap_type": "indirect", "least_direct_gap_eV": 0.73}, "structure": {"cell": {"a": 3.165, "c": 12.323}, "sites": [["Cr", "1a", 0, 0, 0], ["Cr", "1a", 0, 0, 0.4839], ["Se", "1b", "1/3", "2/3", 0.6163], ["S", "1b", "1/3", "2/3", 0.3693], ["S", "1c", "2/3", "1/3", 0.117], ["S", "1c", "2/3", "1/3", 0.883]], "relaxed_in": "r²SCAN+rVV10", "starting_structure": "a calculated one from the Open Quantum Materials Database"}, "ground_state": {"method": "r²SCAN+rVV10", "program": "dft", "energy_above_hull_meV_per_atom": 227, "band_gap_eV": 0.35, "magnetic_order": "antiferromagnetic"}, "notes_on_the_results": {"notes": ["The remaining notes are on the crystal's structure and ground state.", "A non-collinear magnetic order, of which none was calculated, is likely to be lower.", "In its magnetic order, a distortion strains the crystal by up to 0.5%, which is averaged out in the structure that is given."]}, "run_times": {"this_property": ["HSE06 single point with band energies (24 atoms, 18 k-points, bands at 10 k-points, spin-polarised): 4.4 min on 16 vCPUs (AMD EPYC).", "PBEsol+U single point, 6 runs (24 atoms, 8 k-points, spin-polarised): 15 to 28 s each on 4 vCPUs (AMD EPYC), summing to 2.2 min.", "PBEsol+U search for the lowest filling of the orbitals (24 atoms, 8 k-points, spin-polarised, light settings): 85 s on 4 vCPUs (AMD EPYC).", "HSE06 single point (24 atoms, 18 k-points, spin-polarised): 8.2 min on 16 vCPUs (AMD EPYC).", "Together these used 3.6 vCPU-hours."]}}